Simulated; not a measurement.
{"formula": "LaPt3Al2", "space_group": "Cmcm", "property": "optical response and colour of a metal", "method": {"name": "r²SCAN", "program": "dft", "known_error": "In our tests on 21 metals, its reflectance near 633 nm missed the measured one by 4 percentage points in the median, but by 19 to 28 in copper, TiN and AuAl₂, and in an earlier test by 38 in VN."}, "notes": ["The spectrum is that of independent particles, without local fields or spin–orbit coupling. The free electrons' damping isn't calculated, but taken as 0.1 eV. The transitions between bands are smeared by 0.1 eV, and their lifetimes, which would smooth peaks and dips, are left out.", "A reflectance is a flat surface's at normal incidence, and the colour is that of its mirror reflection in daylight. They and ε are means over polarisations. The film is free-standing and has that mean ε, and the sunlight is AM1.5G. The sphere is far smaller than the wavelength, and a value for a range is a mean over photon energy.", "r²SCAN misplaces the f levels of La, so the transitions from or to them are unreliable.", "The lowest plasmon is taken as the first energy at which ε₁ rises through zero with an ε₂ under 2, or under 5 if that zero is sharp. The strongest peak of energy loss can lie far higher. Over 8 eV ε₁ often grazes zero, so the plasmon can be many eV wide, and another zero could have counted. Its energy hasn't been tested against measurement."], "caution": "The crystal's structure or ground state is in some doubt; see the notes after the results.", "structure": {"cell": {"a": 10.212, "b": 8.182, "c": 5.424}, "sites": [["La", "4c", 0, 0.1812, 0.25], ["Pt", "4c", 0, 0.5461, 0.25], ["Pt", "8g", 0.1781, 0.7932, 0.25], ["Al", "8e", 0.2897, 0, 0]], "relaxed_in": "r²SCAN", "starting_structure": "a calculated one from the Alexandria database"}, "values": {"unscreened_plasma_energy_of_free_electrons_eV": 3.68, "least_unscreened_plasma_energy_over_polarisations_eV": 3.12, "polarisation_of_plasmon_and_onset": "along b", "lowest_plasmon_eV": 13.9, "interband_onset_eV": null, "reflectance_percent": {"450 nm": 50, "550 nm": 50, "633 nm": 55, "650 nm": 56}, "permittivity_at_633_nm": {"ε1": -3.6, "ε2": 17}, "interband_ε2": {"0.5 eV": 75, "0.75 eV": 51, "1 eV": 41, "1.25 eV": 38, "1.5 eV": 24, "2 eV": 16, "3 eV": 14, "5 eV": 6.9}, "plasmonic_quality_−ε1/ε2_at_633_nm": 0.22, "colour_CIELAB": {"L*": 77, "a*": 4, "b*": 2, "C*": 4}, "sunlight_absorbed_by_an_opaque_piece_percent": 39, "daylight_through_a_10_nm_film_percent": 29, "width_of_hyperbolic_range_eV": 0.0, "absorption_of_a_small_sphere_in_water_um2_per_um3": {"400 to 700 nm": 17, "700 to 1350 nm": 5.1}, "mean_interband_ε2_from_800_to_2500_nm": 44}, "ground_state": {"method": "r²SCAN", "program": "dft", "energy_above_hull_meV_per_atom": 31, "magnetic_order": "none"}, "notes_on_the_results": {"notes": ["The free electrons' plasma energy is 3.68 eV (3.1 along a, 4.1 along b and 3.8 along c). The plasmon is given for light polarised along b, where the crystal conducts best. That polarisation's ε₁ first rises through zero at 2.82 eV, but with an ε₂ of 12 that is too damped to count as a plasmon. The lowest zero that is sharp, or has little loss, is the plasmon at 13.90 eV.", "For light polarised along b, the ε₂ of the transitions between bands is already over 1 at 0.3 eV, the lowest energy that is looked at, so no onset is given. A clear window, in which it stays under 1 just above the plasmon, is looked for only where the plasmon lies under 5 eV.", "At 633 nm, by axis, ε is −6.6 + 16i along a, −4.3 + 18i along b and 0.12 + 16i along c. Depending on the polarisation, it reflects 60% along a, 57% along b and 50% along c, a contrast of 10 points.", "The absorption of a small sphere of it in water has no strong, clear peak between 0.5 and 5 eV, but rises to 71 μm² per μm³ by 5 eV. The sphere's plasmon needs ε₁ near −3.5 and a small ε₂.", "From 0.56 eV to 1.17 eV, ε₁ is negative for one polarisation and positive for another, and that is the widest of several such stretches. But to count as hyperbolic it has to be larger in size than ε₂ in both, and no such range is 0.05 eV wide. Within that stretch it comes nearest at 0.92 eV, where ε is 12 + 51i along a, −15 + 48i along b and −20 + 30i along c.", "The remaining notes are on the crystal's structure and ground state.", "Another structure of this formula, one from the Materials Project in space group P6/mmm, lies 31 meV per atom below the crystal."]}, "run_times": {"this_property": ["r²SCAN single point with independent-particle optics (12 atoms, 288 k-points, 144-point k-mesh for the optics, 193 bands, k·p interpolation between the k-points): 3.8 min on 4 vCPUs (Intel Xeon)."]}}